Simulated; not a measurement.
{"formula": "Mg3FeAl12Si4O24(BO3)4", "space_group": "Pm", "property": "orbital make-up of the electronic states", "method": {"name": "r²SCAN+U (U = 2.5 eV on Fe), with Löwdin's projections of the states", "program": "our DFT code", "known_error": "In our tests on eleven compounds of Cr to Ni, VASP's U, which acts on other orbitals than our DFT code's, gave the d states 1 to 9 points more of the valence edge, in one made the lowest empty state another band's, and moved the d states' centre up by up to 0.4 eV and the anion's p down by up to 0.6 in the five where those were compared, while another choice of orbitals often changes a share by 10 to 60% of itself."}, "notes": ["Our DFT code projects the states on free atoms' orbitals, made orthogonal by Löwdin's method, and our own script averages over energy, so counts and shares are approximate.", "A shell's centre is the mean energy of the middle 80% of its filled states, over all its element's atoms, and its marks are the means around their 10% and 90% points. Its count includes its share of the bonds, so a formally empty shell has one too.", "What a shell has below the lowest energy that is counted, as in the 2s bands of N, O and F, is left out, so its count can be short.", "Energies are from the valence-band top, and states are counted down to −12 eV. A shell may have gaps between its marks, so its centre is a mean and needn't be a level. Weight in a distant band can pull a mark far out, and the centre too.", "The U lowers the filled states of the shell that it acts on and raises the empty ones, so these figures depend on its size.", "The shares of the highest filled and the lowest empty state are means over any states that are degenerate with them. Those within 0.3 eV can differ, since a flatter band nearby can outweigh that state.", "The rest of the states lies in shells that aren't named, such as most elements' outer s, or in no orbital, as between the atoms. At the lowest empty state it is so large that the named shells are a poor description. Most metals' empty p shells aren't projected on, so their neighbours' counts and shares take in part of that weight.", "The remaining notes are on the crystal's structure and ground state.", "In our tests on oxides, the gap in r²SCAN with a U missed measured ones by 0.5 eV on average, and was about as often too wide as too narrow.", "r²SCAN+U can choose the wrong magnetic order, or give one to a crystal that really has none."], "caution": "The crystal's structure or ground state is in some doubt; see the notes after the results.", "values": {"filled_shells": {"Fe 3d": {"electrons_per_atom": 6.2, "centre_eV": -3.17, "lower_mark_eV": -6.2, "upper_mark_eV": -0.2}, "Al 3p": {"electrons_per_atom": 0.7, "centre_eV": -6.09, "lower_mark_eV": -8.8, "upper_mark_eV": -3.8}, "Si 3p": {"electrons_per_atom": 0.9, "centre_eV": -6.25, "lower_mark_eV": -7.6, "upper_mark_eV": -3.9}, "B 2p": {"electrons_per_atom": 1.1, "centre_eV": -7.01, "lower_mark_eV": -8.9, "upper_mark_eV": -4.5}, "O 2p": {"electrons_per_atom": 5.2, "centre_eV": -4.89, "lower_mark_eV": -8.3, "upper_mark_eV": -2.8}}, "shares_within_0.3_eV_of_the_valence_band_top_percent": {"Fe 3d": 92, "O 2p": 6, "the rest": 1}, "shares_within_0.3_eV_of_the_conduction_band_bottom_percent": {"Fe 3d": 76, "O 2p": 4, "Al 3p": 2, "the rest": 17}, "shares_of_the_highest_filled_state_percent": {"Fe 3d": 92, "O 2p": 6, "the rest": 1}, "shares_of_the_lowest_empty_state_percent": {"Fe 3d": 29, "O 2p": 2, "Al 3p": 1, "Si 3p": 1, "the rest": 68}}, "structure": {"cell": {"a": 10.348, "b": 5.759, "c": 11.003, "beta": 90.19}, "sites": [["Mg", "1a", 0.0004, 0, -0.0007], ["Mg", "1a", 0.3147, 0, 0.5004], ["Mg", "1b", 0.4995, 0.5, 0.9381], ["Fe", "1b", 0.8077, 0.5, 0.4364], ["Al", "1a", 0.1339, 0, 0.7716], ["Al", "1a", 0.1821, 0, 0.2712], ["Al", "1b", 0.6344, 0.5, 0.1651], ["Al", "1b", 0.6811, 0.5, 0.6694], ["Al", "2c", 0.4085, 0.2498, 0.2195], ["Al", "2c", 0.4069, 0.2499, 0.7199], ["Al", "2c", 0.909, 0.2499, 0.2171], ["Al", "2c", 0.9075, 0.2497, 0.7191], ["Si", "1a", 0.3415, 0, 0.9564], ["Si", "1a", 0.975, 0, 0.4552], ["Si", "1b", 0.4709, 0.5, 0.4833], ["Si", "1b", 0.8414, 0.5, 0.9817], ["B", "1a", 0.6576, 0, 0.2197], ["B", "1a", 0.6582, 0, 0.7205], ["B", "1b", 0.1562, 0.5, 0.7187], ["B", "1b", 0.1598, 0.5, 0.2177], ["O", "1a", 0.0276, 0, 0.195], ["O", "1a", 0.1335, 0, 0.4308], ["O", "1a", 0.183, 0, 0.9312], ["O", "1a", 0.2887, 0, 0.6975], ["O", "1a", 0.3618, 0, 0.3197], ["O", "1a", 0.3826, 0, 0.0995], ["O", "1a", 0.5282, 0, 0.7164], ["O", "1a", 0.7874, 0, 0.215], ["O", "1a", 0.9327, 0, 0.5979], ["O", "1a", 0.9548, 0, 0.8186], ["O", "1b", 0.03, 0.5, 0.2198], ["O", "1b", 0.2861, 0.5, 0.723], ["O", "1b", 0.4334, 0.5, 0.3396], ["O", "1b", 0.4551, 0.5, 0.1192], ["O", "1b", 0.5256, 0.5, 0.7425], ["O", "1b", 0.629, 0.5, 0.5105], ["O", "1b", 0.6827, 0.5, 0.0057], ["O", "1b", 0.7908, 0.5, 0.2361], ["O", "1b", 0.8602, 0.5, 0.6215], ["O", "1b", 0.8821, 0.5, 0.839], ["O", "2c", 0.0882, 0.295, 0.7177], ["O", "2c", 0.228, 0.2951, 0.2177], ["O", "2c", 0.4, 0.2276, 0.8905], ["O", "2c", 0.413, 0.2724, 0.5491], ["O", "2c", 0.5893, 0.2051, 0.2207], ["O", "2c", 0.7265, 0.2045, 0.7214], ["O", "2c", 0.9004, 0.2715, 0.0467], ["O", "2c", 0.9184, 0.228, 0.3873]], "relaxed_in": "r²SCAN+U (U = 2.5 eV on Fe)", "starting_structure": "a calculated one from the Materials Project"}, "ground_state": {"method": "r²SCAN+U", "program": "our DFT code", "energy_above_hull_meV_per_atom": 0, "magnetic_order": "antiferromagnetic"}, "notes_on_the_results": {"notes": ["The remaining notes are on the crystal's structure and ground state.", "The electrons with a U may settle in several states, and this is the lowest that a search found in this cell."]}, "run_times": {"this_property": ["Our DFT code, r²SCAN+U single point with density of states (120 atoms, 3×3×3 k-mesh, 150-point k-mesh for the density of states, spin-polarised): 45 min on 16 vCPUs (AMD EPYC)."]}}